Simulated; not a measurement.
{"formula": "IrPTe", "space_group": "P2_13", "property": "lattice thermal conductivity", "of": {"temperature_K": 300}, "method": {"name": "the phonons' Boltzmann equation with three-phonon, four-phonon and isotope scattering, and wave-like tunnelling between branches, on forces from r²SCAN", "program": "The DFT code, phono3py 4.13 and FourPhonon 1.3, with our own scripts for the force constants", "known_error": "In our test of r²SCAN near 300 K on 44 crystals that are bonded in three dimensions, it lay typically 13% above single crystals' measured values and 50% above polycrystals', and one in ten was off by a factor of 2."}, "notes": ["The conductivity is a mean over directions, for the perfect lattice as it is at 0 K, whether or not that survives to this temperature.", "The force constants were fitted to the forces in 90 randomly displaced supercells, with Born charges found by perturbation theory with r²SCAN.", "The strongest bonds set the cubic forces' share, which says little of a loosely held atom.", "The carriers' medians are weighted by the heat that each mode carries, and that of the free path needn't be the product of the other two. These medians follow whichever modes still carry the heat, so more scattering can raise them.", "Branches are counted from the lowest at each wavevector.", "The phonons' mesh has 729 wavevectors, and a listed mode's share of the heat is that of all its equivalent wavevectors together. The modes nearest Γ also stand for the longer waves that the mesh misses, so their shares, and those of the lowest frequencies, depend on the mesh.", "The grains' walls are taken to scatter every phonon.", "The crystal is taken as perfectly ordered, and any mixing of its elements on one kind of site, as in a solid solution, would usually lower the conductivity, and greatly if their masses differ widely.", "Wavevectors q are in the reciprocal axes of the conventional cell.", "The values leave out spin–orbit coupling."], "caution": "The crystal's structure or ground state is in some doubt; see the notes after the results.", "values": {"conductivity_W_per_m_K": 38, "isotopically_pure_conductivity_W_per_m_K": 40, "conductivity_in_100_nm_grains_W_per_m_K": 14, "frequency_below_which_heat_is_carried_in_100_nm_grains_cm-1": {"50%": 95, "90%": 136}, "percent_of_heat_by_the_lowest_three_branches_in_100_nm_grains": 63, "lattice_thermal_diffusivity_mm2_per_s": 19, "isochoric_heat_capacity_MJ_per_m3_K": 2.0, "heat_carriers": {"median_free_path_nm": 170, "median_speed_km_per_s": 2.6, "median_lifetime_ps": 75, "percent_of_heat_capacity_that_carries_half_the_heat": 3.7}, "frequency_below_which_heat_is_carried_cm-1": {"50%": 87, "90%": 124}, "percent_of_heat_by_frequency_cm-1": {"0 to 20": 3, "20 to 40": 8, "40 to 60": 11, "60 to 80": 24, "80 to 100": 25, "100 to 120": 18, "120 to 140": 8, "over 140": 4}, "percent_of_heat_by_branch": {"1": 29, "2": 23, "3": 23, "4": 9, "5": 5, "6": 2, "7 to 36": 8}, "modes_that_carry_the_most_heat": [{"branch": 1, "at": "q = (1/9, 1/9, 0)", "equivalent_wavevectors": 12, "frequency_cm-1": 26, "speed_km_per_s": 3.0, "lifetime_ps": 220, "percent_of_heat": 2.6}, {"branch": 3, "at": "q = (2/9, 1/9, 1/9)", "equivalent_wavevectors": 24, "frequency_cm-1": 78, "speed_km_per_s": 4.6, "lifetime_ps": 65, "percent_of_heat": 2.5}, {"branch": 3, "at": "q = (1/9, 1/9, 0)", "equivalent_wavevectors": 12, "frequency_cm-1": 46, "speed_km_per_s": 5.2, "lifetime_ps": 72, "percent_of_heat": 2.4}, {"branch": 3, "at": "q = (1/9, 0, 0)", "equivalent_wavevectors": 6, "frequency_cm-1": 36, "speed_km_per_s": 5.7, "lifetime_ps": 97, "percent_of_heat": 2.4}, {"branch": 3, "at": "q = (2/9, 2/9, 1/9)", "equivalent_wavevectors": 24, "frequency_cm-1": 91, "speed_km_per_s": 4.0, "lifetime_ps": 79, "percent_of_heat": 2.3}, {"branch": 1, "at": "q = (1/9, 0, 0)", "equivalent_wavevectors": 6, "frequency_cm-1": 18, "speed_km_per_s": 3.0, "lifetime_ps": 230, "percent_of_heat": 1.6}, {"branch": 2, "at": "q = (1/9, 1/9, 0)", "equivalent_wavevectors": 12, "frequency_cm-1": 32, "speed_km_per_s": 3.6, "lifetime_ps": 82, "percent_of_heat": 1.4}, {"branch": 3, "at": "q = (1/9, 1/9, 1/9)", "equivalent_wavevectors": 8, "frequency_cm-1": 55, "speed_km_per_s": 4.9, "lifetime_ps": 76, "percent_of_heat": 1.4}], "heat_capacity_weighted_anharmonic_linewidth_percent_of_frequency": 0.19, "cubic_forces_at_classical_thermal_displacements_percent_of_harmonic": 10, "four_phonon_percent_of_heat_carrying_phonons_scattering": 5, "tunnelling_percent_of_conductivity": 0}, "structure": {"cell": {"a": 6.063}, "sites": [["Ir", "4a", 0.2702, 0.2702, 0.2702], ["P", "4a", 0.8686, 0.8686, 0.8686], ["Te", "4a", 0.6295, 0.6295, 0.6295]], "relaxed_in": "r²SCAN", "starting_structure": "a calculated one from the Alexandria database"}, "ground_state": {"method": "r²SCAN", "program": "dft", "energy_above_hull_meV_per_atom": 7, "magnetic_order": "none"}, "notes_on_the_results": {"notes": ["The conductivity would be 5% higher without four-phonon scattering, and 2% higher in the relaxation-time approximation.", "Our own correction for the longest sound waves, which phono3py's mesh samples poorly, gives 6% of the conductivity.", "By the fitted force constants, the lowest optical mode at Γ is 111 cm⁻¹, with 54% of its kinetic energy on Ir and 42% on Te; and the lowest mode of the waves that double the cell, at X, is 78 cm⁻¹, moving the atoms mostly across the wavevector, with 55% of its kinetic energy on Ir and 38% on Te. A mode can be low because its atoms are heavy, so these shares needn't show which atom is held most loosely.", "A separate calculation of its harmonic spectrum, by frozen waves, found no imaginary mode at its own wavevectors.", "The remaining notes are on the crystal's structure and ground state.", "Learned potentials relaxed some other structures of this formula and put them higher, and DFT didn't calculate them, so one may still be lower.", "Without spin–orbit coupling, a narrow gap in r²SCAN of a compound of Sb, Te, Hg or Tl can be too wide as well as too narrow."]}, "run_times": {"this_property": ["Drawing of randomly displaced supercells: 1 s on 4 vCPUs (Intel Xeon).", "r²SCAN single point, 74 runs: from 8 s (48 atoms, 2×2×2 k-mesh) to 32 s (60 atoms, 18 k-points) on 16 vCPUs (AMD EPYC), summing to 18 min.", "r²SCAN single point, 20 runs: from 20 s (36 atoms, 2×2×2 k-mesh) to 31 s (48 atoms, 6 k-points) on 4 vCPUs (AMD EPYC), summing to 8.3 min.", "r²SCAN DFPT permittivity and Born charges with their ground state (12 atoms, 5×5×5 k-mesh, further k-points of its own for the field's response): 17 s on 16 vCPUs (AMD EPYC).", "phono3py and FourPhonon, phonon Boltzmann transport with three-phonon scattering and randomly sampled four-phonon processes, after a fit of force constants to given forces (12 atoms, 729 three-phonon q-points): 1.7 min on 16 vCPUs (AMD EPYC).", "Together these used 6.0 vCPU-hours."]}}